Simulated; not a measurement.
{"formula": "SmTe2", "space_group": "P4/nmm", "property": "surface energy and work function", "of": {"face": "(1 1 1)", "termination": "Sm, with Te at 0.30 Å beneath it as cut"}, "method": {"name": "r²SCAN+rVV10 on a slab", "program": "our DFT code", "known_error": "In our r²SCAN tests, work functions were 0.2 eV too low on average and up to 0.7 (37 faces of 16 crystals), and five elements' mean surface energies within 21% of measurement; compounds' are untested."}, "notes": ["The surface stress is rough: in our test on one face of a metal, it went from 0.8 to 1.9 N/m with the mesh and the thickness.", "The cut breaks 13.3 Sm–Te (3.28 to 3.30 Å) and 3.3 Te–Te (3.16 Å) bonds per nm², for the two new faces together.", "The slab is bare and stoichiometric. A learned potential (PET-OMat) chose its cut and starting positions, from which r²SCAN+rVV10 relaxed it. A reconstruction may have been missed, and no other thickness was tried.", "The values leave out spin–orbit coupling.", "The remaining notes are on the crystal's structure and ground state.", "Sm is calculated as trivalent, with its 4f electrons held in the core, so their moment and levels are left out. Its PAW file is pslibrary's, regenerated with an added f projector that was set by agreement with VASP.", "The ground state's values with spin–orbit coupling are our DFT code's without it, plus the changes that VASP finds in r²SCAN, since our DFT code can't add it with our PAW files that hold 4f electrons in the core."], "caution": "Some of these results are doubtful; see the notes after them.", "values": {"surface_energy_J_per_m2": 0.5, "work_function_eV": 4.47, "tensile_surface_stress_averaged_over_directions_N_per_m": 1.5, "outer_atoms_move_out_from_slab_middle_A": {"Sm": -0.44}}, "structure": {"origin_choice": 2, "cell": {"a": 4.466, "c": 8.971}, "sites": [["Sm", "2c", 0.25, 0.25, 0.2708], ["Te", "2a", 0.75, 0.25, 0], ["Te", "2c", 0.25, 0.25, 0.6299]], "relaxed_in": "r²SCAN+rVV10", "starting_structure": "a calculated one from the Materials Project", "slab": {"atoms": 30, "thickness_A": 14.9, "surface_cell": {"a": 6.32, "b": 10.02, "gamma": 71.6}}}, "ground_state": {"method": "r²SCAN+rVV10", "program": "our DFT code", "energy_above_hull_meV_per_atom": 16, "magnetic_order_without_4f_moments": "none"}, "notes_on_the_results": {"notes": ["The final run, on a finer mesh than the relaxation's, leaves forces of up to 0.12 eV/Å, so the moves are rough."]}, "run_times": {"this_property": ["The learned potential PET-OMat, first guess at the structure, which DFT may not use (6 atoms): 7 s on 4 vCPUs (Intel Xeon).", "The learned potential PET-OMat, screening and relaxations of candidate slabs, 3 runs (at most 112 atoms): from 22 s (1 face) to 2.1 min (12 faces) on 16 vCPUs, summing to 3.1 min.", "Our DFT code, r²SCAN+rVV10 relaxation in a fixed cell, 4 runs (cell with vacuum): from 12 s (12 atoms, 81 k-points, 4 steps) to 2.7 min (48 atoms, 20 k-points, 5 steps) on 16 vCPUs (Intel Xeon), summing to 5.1 min.", "Our DFT code, r²SCAN+rVV10 single point, 8 runs: from 5 s (6 atoms, 1,352 k-points) to 1.8 min (30 atoms, 81 k-points, cell with vacuum) on 16 vCPUs, summing to 5.3 min.", "Our DFT code, r²SCAN+rVV10 single point with band energies (48 atoms, 42 k-points, bands at 17 k-points, cell with vacuum): 4.1 min on 16 vCPUs (Intel Xeon).", "Together these used 4.7 vCPU-hours.", "These runs were for 4 cuts of its faces together."]}}